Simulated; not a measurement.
{"formula": "V2Pt9Al", "space_group": "P4/mmm", "property": "electric field gradients and quadrupole couplings", "method": {"name": "r²SCAN", "program": "dft", "known_error": "These runs use the DFT code's usual PAW data, as the ground state did."}, "notes": ["The gradients are for atoms at rest. Vzz is the tensor's principal value of largest size. A coupling is the size of eQVzz/h, for the isotope's tabulated quadrupole moment Q (Stone, IAEA, INDC(NDS)-0833, 2021). A site's number counts its element's sites in the structure's order.", "Spin–orbit coupling is left out, which can move the gradients at and beside Pt. In our tests it moved some heavy elements' by next to nothing, and Bi's in Bi₂Se₃ by over half.", "The gradients are those of the magnetic state, whose order, uneven filling of the orbitals or slight distortion can give a site a gradient or an asymmetry that the structure's symmetry forbids. Where it makes a site's atoms differ, the largest is given. An NQR line leaves out the hyperfine field of that order, which would split it.", "The remaining notes are on the crystal's structure and ground state.", "r²SCAN can give a metal moments that are too large, or that the real one lacks, and can choose the wrong order."], "caution": "Some of these results are doubtful; see the notes after them.", "values": {"sites": {"V": {"Vzz_1e21_V_per_m2": -2.84, "asymmetry": 0.0, "isotope": "51V", "quadrupole_coupling_size_MHz": 3.57, "highest_NQR_line_MHz": 0.766}, "Pt1": {"Vzz_1e21_V_per_m2": -10.7, "asymmetry": 0.0, "Vzz_axis": "along c"}, "Pt2": {"Vzz_1e21_V_per_m2": -5.2, "asymmetry": 0.11, "Vzz_axis": "at right angles to c"}, "Pt3": {"Vzz_1e21_V_per_m2": -7.14, "asymmetry": 0.0, "Vzz_axis": "along c"}, "Pt4": {"Vzz_1e21_V_per_m2": -9.4, "asymmetry": 0.14, "Vzz_axis": "at right angles to c"}, "Al": {"Vzz_1e21_V_per_m2": 0.02}}}, "structure": {"cell": {"a": 3.886, "c": 11.737}, "sites": [["V", "2g", 0, 0, 0.3303], ["Pt", "1c", 0.5, 0.5, 0], ["Pt", "2e", 0, 0.5, 0.5], ["Pt", "2h", 0.5, 0.5, 0.3337], ["Pt", "4i", 0, 0.5, 0.1683], ["Al", "1a", 0, 0, 0]], "relaxed_in": "r²SCAN", "starting_structure": "a calculated one from the Alexandria database"}, "ground_state": {"method": "r²SCAN", "program": "dft", "energy_above_hull_meV_per_atom": 3, "magnetic_order": "antiferromagnetic"}, "notes_on_the_results": {"notes": ["By Löwdin's projections in the DFT code, Pt1's d orbitals hold 9.00 electrons, and dxy + dx²−y² − (dxz + dyz)/2 − dz² is +0.05, with z along the axis of Vzz; Pt3's d orbitals hold 8.95 electrons, and dxy + dx²−y² − (dxz + dyz)/2 − dz² is 0.00, with z along the axis of Vzz; Pt4's d orbitals hold 8.97 electrons, and dxy + dx²−y² − (dxz + dyz)/2 − dz² is +0.03, with z along the axis of Vzz. These counts move charge from anions to cations, so they compare only between sites with like neighbours, and to about 0.03 electron. A positive imbalance makes Vzz more positive, but uneven p orbitals, which aren't counted, often outweigh it.", "The gradient at Pt1, Pt2, Pt3 and Pt4 is what is left of large parts that cancel.", "At V and Al, a coarser mesh of k-points may change the gradient by up to a quarter, or by 0.04 × 10²¹ V/m² where it is small.", "We haven't compared a gradient at Pt1, Pt2, Pt3 and Pt4 with measurement, so the known error doesn't cover it.", "At Al the asymmetry comes out as 0.00, and 27Al's coupling and highest NQR line as 0.056 and 0.017 MHz. Only Vzz is given as a value, and it shows only that the gradient is near zero, since in a metal so small a one may be mostly the k-mesh's noise."]}, "run_times": {"this_property": ["r²SCAN single point with electric field gradients (24 atoms, 512 k-points, spin-polarised): 1.9 min on 16 vCPUs (Intel Xeon).", "r²SCAN single point with electric field gradients on a coarser k-mesh as a check (24 atoms, 324 k-points, spin-polarised): 96 s on 16 vCPUs (Intel Xeon).", "r²SCAN single point (24 atoms, 324 k-points, spin-polarised): 2.2 min on 16 vCPUs (AMD EPYC).", "Together these used 92 vCPU-minutes."]}}